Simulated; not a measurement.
{"formula": "Sr3TeS2", "space_group": "Immm", "property": "point defect", "of": {"defect": "S vacancy"}, "method": {"name": "HSE06 supercell at one k-point, with the atoms held where r²SCAN+rVV10 left them after a search in PBEsol, and corrected for its size", "program": "VASP 6.6.1, with our DFT code for the band gap and the permittivities, and pydefect 0.10.1 for the correction", "known_error": "Seven anion vacancies' levels were 0.5 eV from measured ones on average."}, "notes": ["Charges from +2 to 0 were calculated, in a supercell of 48 atoms whose images lie 10.8 Å apart. There, at one mean-value k-point, away from Γ, VASP relaxed six defect structures with PBEsol, and then, with r²SCAN+rVV10, the best at each charge that the defect held. A relaxation stops, often at its first step in the second functional, once it is predicted to gain under 4 meV more in the first or 8 meV in the second, and that gain is counted. One that runs out of steps may have up to 50 meV left. The size correction (after Kumagai and Oba) uses a static permittivity of 10.6 to 14.2 by axis.", "The remaining notes are on the crystal's structure and ground state.", "The gap in r²SCAN+rVV10 is typically 20 to 30% too narrow, by our tests.", "With spin–orbit coupling a gap in r²SCAN+rVV10 is usually too narrow, so it needn't be nearer the real one than the gap without."], "caution": "Some of these results are doubtful; see the notes after them.", "values": {"host_band_gap_eV": 2.65, "stable_charges": [2, 1, 0], "further_charges_may_be_stable": true, "transition_levels": [{"charges": "+2/+1", "above_valence_band_eV": 1.15, "below_conduction_band_eV": 1.49}, {"charges": "+1/0", "above_valence_band_eV": 2.23, "below_conduction_band_eV": 0.42}]}, "structure": {"cell": {"a": 4.384, "b": 6.296, "c": 13.246}, "sites": [["Sr", "2a", 0, 0, 0], ["Sr", "4i", 0, 0, 0.3176], ["Te", "2d", 0.5, 0, 0.5], ["S", "4j", 0.5, 0, 0.165]], "relaxed_in": "r²SCAN+rVV10", "starting_structure": "a calculated one from the Alexandria database"}, "ground_state": {"method": "r²SCAN+rVV10", "program": "our DFT code", "energy_above_hull_meV_per_atom": 55, "magnetic_order": "none"}, "notes_on_the_results": {"notes": ["VASP then ran HSE06 on three of the defect's structures and on the perfect cell, with the atoms held. Those are the states that were stable in r²SCAN or might become so, and the hybrid hasn't tested any other charge. The valence-band top is the perfect cell's highest level, moved by r²SCAN's step from its k-point to the true top, and the gap of 2.6 eV is HSE06's by our DFT code. These values leave out spin–orbit coupling, which narrows the ground state's gap by 0.10 eV.", "As the Fermi level rises through the gap, the defect's charge goes from +2 to +1, then 0. (+2/+1) lies 1.15 eV above the valence-band top and 1.49 eV below the conduction-band bottom. (+1/0) lies 2.23 eV above the valence-band top and 0.42 eV below the conduction-band bottom. No negative state was found to be stable in the gap.", "Counting from the valence-band top, the study from r²SCAN+rVV10's energies, in the same gap, has (+2/+1) at 1.02 eV; (+1/0) at 2.23 eV.", "At a charge of +2, its 6 nearest Sr (at first 2.98 to 3.16 Å away) move about 0.25 Å outwards. At a charge of +1, with one unpaired electron and 63% of the atoms' spin on six Sr, its 6 nearest Sr (at first 2.98 to 3.16 Å away) move about 0.15 Å outwards. At a charge of 0, its 6 nearest Sr (at first 2.98 to 3.16 Å away) move by under 0.05 Å on average.", "No run was made at a negative charge, since the search stops where PBEsol shows no level of the defect's own for more electrons, so such a state isn't ruled out.", "HSE06 often makes so wide a gap too narrow, by a few tenths of an eV or, in the widest, by over 2 eV, so levels may lie further from one edge or both than is given, and one just inside the true gap may be missed."]}, "run_times": {"this_property": ["Our DFT code, r²SCAN single point, 2 runs (6 atoms): 6 s (48 k-points) and 10 s (192 k-points) on 4 vCPUs (AMD EPYC).", "Our DFT code, r²SCAN single point with band energies, 3 runs (6 atoms): from 8 s (48 k-points, bands at 24 k-points) to 13 s (48 k-points, bands at 78 k-points) on 4 vCPUs, summing to 31 s.", "Our DFT code, HSE06 single point with band energies (6 atoms, 48 k-points, bands at 2 k-points): 45 s on 16 vCPUs (Intel Xeon).", "Our DFT code, r²SCAN DFPT Γ-point phonons, permittivity and Born charges with their ground state (6 atoms, 72 k-points, further k-points of its own for the field's response): 37 s on 16 vCPUs (Intel Xeon).", "pydefect, finite-size charge corrections, 8 runs: 1 to 2 s each on 4 vCPUs, summing to 11 s.", "Its runs, timed or not, include those on the perfect crystal, and the semilocal search for the defect's structures."]}}